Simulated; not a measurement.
{"formula": "Nb3SnH2", "space_group": "Ama2", "property": "relaxed structure and formation energy", "method": {"name": "r²SCAN", "program": "dft", "known_error": "On compounds other than oxides and halides in our tests, it missed measured formation enthalpies by 0.06 eV per atom and volumes by 1.6% on average. Its competing phases and elements may have used any of our builds. Put on one zero, their energies agreed within 0.13 meV per atom in nine of ten, but about one magnetic run in fifty ended in another state."}, "notes": ["A learned potential took the relaxation's first steps, and DFT finished it. No distortion of lower symmetry was looked for, except any that an order of spins or orbitals brings, so the crystal may be unstable against one.", "The values with spin–orbit coupling rest on a further run, with no atom moved. All the others leave it out.", "The hull is built from a list of measured and predicted phases of these elements, in the same method. Most of those were relaxed by a learned potential and then loosely by DFT, which in a few left the potential's cell as it was.", "In our tests the cohesive energies of 22 transition metals missed by 0.4 eV per atom on average, and a compound carries its elements' errors in proportion.", "The states at the Fermi level are averaged over about 0.1 eV.", "The formation energy leaves out zero-point energy, which matters with so much hydrogen.", "A label such as Nb1 counts that element's sites, in the structure's order.", "The formation energy is relative to bcc Nb, grey Sn and H₂ molecules.", "The relaxed crystal is itself among the listed phases, one from the Materials Project."], "values": {"formation_energy_eV_per_atom": -0.281, "energy_above_hull_meV_per_atom": 10, "cohesive_energy_eV_per_atom": 4.82, "band_gap_eV": 0.0, "states_at_fermi_level_per_eV_per_atom": 0.32, "unenhanced_sommerfeld_coefficient_mJ_per_K2_per_mol_of_atoms": 0.75, "density_g_per_cm3": 8.31, "volume_Å3_per_atom": 13.3, "magnetic_order": "none", "formation_energy_with_spin_orbit_eV_per_atom": -0.282, "band_gap_with_spin_orbit_eV": 0.0, "states_at_fermi_level_with_spin_orbit_per_eV_per_atom": 0.32, "dimensions_of_bonding": 3, "is_polar": true, "nearest_neighbours_Å": {"Nb–H": 1.93, "Nb–Sn": 3.0}, "neighbours": {"Nb1": "2 H at 1.94 Å (117° apart), 10 Nb (2 at 2.72 and 8 at 3.21 to 3.40 Å) and 4 Sn (2 at 3.00 and 2 at 3.06 Å)", "Nb2": "3 H (2 at 1.93 and 1 at 1.94 Å), 10 Nb (2 at 2.67 to 2.75 and 8 at 3.21 to 3.38 Å) and 4 Sn (1 at 3.02, 2 at 3.03 and 1 at 3.08 Å)", "Nb3": "3 H (2 at 1.93 and 1 at 1.94 Å), 10 Nb (2 at 2.67 to 2.75 and 8 at 3.27 to 3.40 Å) and 4 Sn (1 at 3.00, 2 at 3.03 and 1 at 3.06 Å)", "Sn": "12 Nb at 3.00 to 3.08 Å", "H1": "4 Nb at 1.93 Å [HNb₄ tetrahedron, angles 91 to 121°]", "H2": "4 Nb at 1.94 Å"}, "lowest_mixture_of_other_formulas": [{"formula": "Nb3SnH", "space_group": "Ama2", "share_of_atoms": 0.667, "formation_energy_eV_per_atom": -0.295, "structure_is_from": "the Materials Project"}, {"formula": "NbH2", "space_group": "Fm-3m", "share_of_atoms": 0.3, "formation_energy_eV_per_atom": -0.27, "structure_is_from": "the Materials Project"}, {"formula": "Sn", "share_of_atoms": 0.033}], "energy_above_that_mixture_meV_per_atom": -3}, "structure": {"cell": {"a": 5.432, "b": 7.676, "c": 7.656}, "sites": [["Nb", "4a", 0, 0, 0], ["Nb", "4b", 0.25, 0.1226, 0.3595], ["Nb", "4b", 0.25, 0.3704, 0.1144], ["Sn", "4b", 0.25, 0.2477, 0.742], ["H", "4a", 0, 0, 0.49], ["H", "4b", 0.25, 0.3753, 0.3682]], "relaxed_in": "r²SCAN", "before_relaxation": {"source": "a calculated one from the Materials Project", "space_group": "Ama2", "cell": {"a": 5.457, "b": 7.712, "c": 7.685}, "sites": [["Nb", "4a", 0, 0, 0], ["Nb", "4b", 0.25, 0.1227, 0.36], ["Nb", "4b", 0.25, 0.3702, 0.1147], ["Sn", "4b", 0.25, 0.248, 0.7423], ["H", "4a", 0, 0, 0.4905], ["H", "4b", 0.25, 0.3754, 0.3683]]}}, "notes_on_the_results": {"notes": ["Through its 2 H, Nb1 shares corners with 6 Nb (Nb–H–Nb 89 to 122°). Through their 3 H, Nb2 and Nb3 each share an edge with 1 Nb, and corners with 7 Nb (Nb–H–Nb 87 to 122°). That count leaves out Sn.", "The crystal lies 10 meV per atom above another structure of this formula, one from our own calculations in space group P4_2/mmc. That structure has a formation energy of −0.291 eV per atom and 13.3 Å³ per atom, and is listed with 12 atoms in its primitive cell. On its own mesh of k-points, that structure's gap is zero in r²SCAN.", "No lower state came from starting with parallel spins."]}, "run_times": {"relaxation_and_ground_state": ["r²SCAN single point, 4 runs (12 atoms): from 18 s (200 k-points, light settings) to 50 s (200 k-points, spin-polarised, light settings) on 4 vCPUs (Intel Xeon), summing to 2.1 min.", "r²SCAN single point (12 atoms, 600 k-points): 12 s on 16 vCPUs (Intel Xeon).", "r²SCAN relaxation (12 atoms, 250 k-points, 5 steps): 17 s on 16 vCPUs (Intel Xeon).", "r²SCAN single point with band energies (12 atoms, 250 k-points, bands at 231 k-points): 31 s on 16 vCPUs (Intel Xeon).", "r²SCAN single point with density of states (12 atoms, 108 k-points, 864-point k-mesh for the density of states): 24 s on 16 vCPUs (Intel Xeon).", "r²SCAN+SOC single point with density of states (12 atoms, 108 k-points, 864-point k-mesh for the density of states): 38 s on 16 vCPUs (Intel Xeon).", "Together these used 41 vCPU-minutes."]}}